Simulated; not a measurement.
{"formula": "Ba4Hf3S10", "space_group": "I4/mmm", "property": "band gap", "method": {"name": "HSE06, without phonons or spin–orbit coupling, but for the values that name the coupling", "program": "dft", "known_error": "In our tests on 150 semiconductors to which it gave 1 to 4 eV, HSE06 missed the measured gap by 0.3 eV on average, and was up to about 1 eV too narrow in ionic ones."}, "notes": ["The change that spin–orbit coupling makes to the gap is from HSE06 made self-consistent with it.", "Coordinates of k are in the reciprocal axes of the conventional cell."], "values": {"band_gap_eV": 1.44, "gap_type": "indirect", "valence_top_at": "zone-boundary point k = (0.5, 0.5, 0)", "conduction_bottom_at": "Γ", "least_direct_gap_eV": 1.8, "least_direct_gap_at": "Γ", "band_gap_with_spin_orbit_eV": 1.43, "least_direct_gap_with_spin_orbit_eV": 1.7}, "structure": {"cell": {"a": 4.962, "c": 35.461}, "sites": [["Ba", "4e", 0, 0, 0.2999], ["Ba", "4e", 0, 0, 0.4322], ["Hf", "2a", 0, 0, 0], ["Hf", "4e", 0, 0, 0.1425], ["S", "4c", 0, 0.5, 0], ["S", "4e", 0, 0, 0.0703], ["S", "4e", 0, 0, 0.2125], ["S", "8g", 0, 0.5, 0.1388]], "relaxed_in": "r²SCAN+rVV10", "starting_structure": "a calculated one from the Materials Project"}, "ground_state": {"method": "r²SCAN+rVV10", "program": "dft", "energy_above_hull_meV_per_atom": 10, "band_gap_eV": 0.96, "band_gap_with_spin_orbit_eV": 0.94, "magnetic_order": "none"}, "run_times": {"this_property": ["HSE06 single point with band energies, 3 runs (17 atoms, bands at 1 k-point): from 1.7 min (25 k-points) to 4.2 min (49 k-points) on 16 vCPUs, summing to 8.4 min.", "HSE06+SOC single point with band energies (17 atoms, 25 k-points, bands at 1 k-point): 10 min on 16 vCPUs (Intel Xeon).", "Together these used 5.0 vCPU-hours."]}}